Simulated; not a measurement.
{"formula": "Sc3Cu4Ge4", "space_group": "Immm", "property": "electric field gradients and quadrupole couplings", "method": {"name": "r²SCAN", "program": "dft", "known_error": "In our tests on 74 crystals, 83 quadrupole couplings of various elements lay typically 10% from the measured ones, and within 25% four times in five, though small ones can be far off."}, "notes": ["The gradients are for atoms at rest. Vzz is the tensor's principal value of largest size. A coupling is the size of eQVzz/h, for the isotope's tabulated quadrupole moment Q (Stone, IAEA, INDC(NDS)-0833, 2021). A site's number counts its element's sites in the structure's order."], "structure": {"cell": {"a": 4.002, "b": 6.508, "c": 13.293}, "sites": [["Sc", "2a", 0, 0, 0], ["Sc", "4j", 0.5, 0, 0.3727], ["Cu", "8l", 0, 0.3065, 0.3281], ["Ge", "4h", 0, 0.1932, 0.5], ["Ge", "4i", 0, 0, 0.217]], "relaxed_in": "r²SCAN", "starting_structure": "a calculated one from the Materials Project"}, "values": {"sites": {"Sc1": {"Vzz_1e21_V_per_m2": 1.16, "asymmetry": 0.3, "isotope": "45Sc", "quadrupole_coupling_size_MHz": 6.17, "highest_NQR_line_MHz": 1.31}, "Sc2": {"Vzz_1e21_V_per_m2": 1.54, "asymmetry": 0.23, "isotope": "45Sc", "quadrupole_coupling_size_MHz": 8.17, "highest_NQR_line_MHz": 1.74}, "Cu": {"Vzz_1e21_V_per_m2": -1.53, "asymmetry": 0.7, "Vzz_axis": "at 51° to its shortest bond (to Ge)", "isotope": "63Cu", "quadrupole_coupling_size_MHz": 8.12, "highest_NQR_line_MHz": 4.38}, "Ge1": {"Vzz_1e21_V_per_m2": 7.78, "asymmetry": 0.06, "isotope": "73Ge", "quadrupole_coupling_size_MHz": 36.9, "highest_NQR_line_MHz": 6.14}, "Ge2": {"Vzz_1e21_V_per_m2": 6.74, "asymmetry": 0.31, "isotope": "73Ge", "quadrupole_coupling_size_MHz": 32.0, "highest_NQR_line_MHz": 5.28}}}, "ground_state": {"method": "r²SCAN", "program": "dft", "energy_above_hull_meV_per_atom": 0, "magnetic_order": "none"}, "notes_on_the_results": {"notes": ["By Löwdin's projections, Cu's d orbitals hold 9.71 electrons, and dxy + dx²−y² − (dxz + dyz)/2 − dz² is +0.02, with z along the axis of Vzz. These counts move charge from anions to cations, so they compare only between sites with like neighbours, and to about 0.03 electron. A positive imbalance makes Vzz more positive, but uneven p orbitals, which aren't counted, often outweigh it.", "At Sc1, Sc2, Ge1 and Ge2, a coarser mesh of k-points may change the gradient by up to a quarter, or by 0.04 × 10²¹ V/m² where it is small."]}, "run_times": {"this_property": ["r²SCAN single point with electric field gradients (11 atoms, 1,080 k-points): 19 s on 16 vCPUs (AMD EPYC).", "r²SCAN single point with electric field gradients (11 atoms, 480 k-points): 35 s on 4 vCPUs (AMD EPYC).", "r²SCAN single point (11 atoms, 480 k-points): 67 s on 4 vCPUs (Intel Xeon).", "Together these used 12 vCPU-minutes."]}}